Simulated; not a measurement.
{"formula": "Hf3PtN", "space_group": "Cmcm", "property": "optical response and colour of a metal", "method": {"name": "r²SCAN", "program": "dft", "known_error": "In our tests on 21 metals, its reflectance near 633 nm missed the measured one by 4 percentage points in the median, but by 19 to 28 in copper, TiN and AuAl₂, and in an earlier test by 38 in VN."}, "notes": ["The spectrum is that of independent particles, without local fields or spin–orbit coupling. The free electrons' damping isn't calculated, but taken as 0.1 eV. The transitions between bands are smeared by 0.1 eV, and their lifetimes, which would smooth peaks and dips, are left out.", "A reflectance is a flat surface's at normal incidence, and the colour is that of its mirror reflection in daylight. They and ε are means over polarisations. The film is free-standing and has that mean ε, and the sunlight is AM1.5G. The sphere is far smaller than the wavelength, and a value for a range is a mean over photon energy.", "The lowest plasmon is taken as the first energy at which ε₁ rises through zero with an ε₂ under 2, or under 5 if that zero is sharp. The strongest peak of energy loss can lie far higher. Over 8 eV ε₁ often grazes zero, so the plasmon can be many eV wide, and another zero could have counted. Its energy hasn't been tested against measurement."], "structure": {"cell": {"a": 3.313, "b": 11.316, "c": 8.791}, "sites": [["Hf", "4c", 0, 0.0522, 0.25], ["Hf", "8f", 0, 0.3699, 0.0548], ["Pt", "4c", 0, 0.749, 0.25], ["N", "4a", 0, 0, 0]], "relaxed_in": "r²SCAN", "starting_structure": "a calculated one from the Alexandria database"}, "values": {"unscreened_plasma_energy_of_free_electrons_eV": 3.47, "least_unscreened_plasma_energy_over_polarisations_eV": 2.98, "polarisation_of_plasmon_and_onset": "along a", "lowest_plasmon_eV": 15.78, "interband_onset_eV": null, "reflectance_percent": {"450 nm": 47, "550 nm": 51, "633 nm": 53, "650 nm": 54}, "permittivity_at_633_nm": {"ε1": -0.77, "ε2": 18}, "interband_ε2": {"0.5 eV": 36, "0.75 eV": 35, "1 eV": 32, "1.25 eV": 27, "1.5 eV": 24, "2 eV": 18, "3 eV": 9.5, "5 eV": 9.4}, "plasmonic_quality_−ε1/ε2_at_633_nm": 0.04, "colour_CIELAB": {"L*": 76, "a*": 0, "b*": 4, "C*": 4}, "sunlight_absorbed_by_an_opaque_piece_percent": 46, "daylight_through_a_10_nm_film_percent": 28, "width_of_hyperbolic_range_eV": 0.0, "absorption_of_a_small_sphere_in_water_um2_per_um3": {"400 to 700 nm": 18, "700 to 1350 nm": 5.0}, "mean_interband_ε2_from_800_to_2500_nm": 30}, "ground_state": {"method": "r²SCAN", "program": "dft", "energy_above_hull_meV_per_atom": 0, "magnetic_order": "none"}, "notes_on_the_results": {"notes": ["The free electrons' plasma energy is 3.47 eV (4.0 along a, 3.0 along b and 3.3 along c). The plasmon is given for light polarised along a, where the crystal conducts best. That polarisation's ε₁ first rises through zero at 3.28 eV, but with an ε₂ of 9.0 that is too damped to count as a plasmon. The lowest zero that is sharp, or has little loss, is the plasmon at 15.78 eV.", "Up to 8 eV, the mean ε₂ of the transitions between bands has a local peak of 10 at 5.4 eV. For light polarised along a, the ε₂ of the transitions between bands is already over 1 at 0.3 eV, the lowest energy that is looked at, so no onset is given. A clear window, in which it stays under 1 just above the plasmon, is looked for only where the plasmon lies under 5 eV.", "At 633 nm, by axis, ε is −4.7 + 19i along a, 0.69 + 20i along b and 1.7 + 17i along c. Depending on the polarisation, it reflects 58% along a, 53% along b and 49% along c, a contrast of 9 points.", "Between 0.5 and 5 eV, a small sphere of it in water absorbs with its most prominent peak at 3.48 eV, where its cross-section for each volume is 35 μm² per μm³ and ε is 0.14 + 8.4i for the polarisation that absorbs most. The sphere's plasmon needs ε₁ near −3.5 and a small ε₂.", "From 0.58 eV to 3.27 eV, ε₁ is negative for one polarisation and positive for another, and that is the widest of several such stretches. But to count as hyperbolic it has to be larger in size than ε₂ in both, and no such range is 0.05 eV wide. Within that stretch it comes nearest at 1.36 eV, where ε is −8.6 + 30i along a, 9.5 + 26i along b and 6.5 + 20i along c."]}, "run_times": {"this_property": ["r²SCAN single point with independent-particle optics (10 atoms, 432 k-points, 216-point k-mesh for the optics, 194 bands, k·p interpolation between the k-points): 2.6 min on 4 vCPUs (AMD EPYC)."]}}